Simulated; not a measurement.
{"series": "Loss of Br from PtBrₙ as a radical, in the gas", "what_changes": "the number of ligands, n", "about": "These values are gathered from the members' own records, and the series may have further members that aren't given here. A pair of members is compared in the methods that have both. The methods disagree on it if two put it in opposite orders, each by more than any stated margin, and it's otherwise too close to tell if one is within that margin. Signs are counted likewise. A percentage is null where the mean size is within the margin. Agreement between methods doesn't show that they're right.", "quantities": [{"quantity": "the reaction's enthalpy at 298 K, in kJ/mol", "methods_and_checks": ["Single points, in Gaussian bases, on PBE0-D3(BJ) structures, with shared vibrational and spin–orbit terms. CCSD(T) is in a triple-zeta basis, with MP2's correction to quadruple zeta. A member may never have been made. The check that follows covers only the members that are marked as within it. On 30 measured transition metals' bond enthalpies (nearly all to F, Cl or methyl, and none of them to Zr or Hf), ωB97M-V is off by a mean of 18 kJ/mol (4.8%), and passes the marks that were set beforehand."], "members": [{"member": "PtBr4", "note": "In ωB97M-V the broken-symmetry singlet (a mixture of spins, with ⟨S²⟩ = 1.02 in ωB97M-V) of PtBr4 is only 8 kJ/mol higher, which is too little to be sure of its spin. The DFT code warned of PtBr4 in CCSD(T) (large singles, reference not lowest), so that method's value is less sure.", "ωB97M-V": 122.3, "PBE0-D3(BJ)": 160.4, "r²SCAN-D4": 184.3, "ωB97M(2)": 147.3, "CCSD(T)": 135.4}, {"member": "PtBr3", "note": "PtBr2 has a degenerate ground state, whose spin–orbit lowering (about 11 kJ/mol to first order) is treated only roughly, and may be missed in part or wholly. Every method shares that error. The DFT code warned of PtBr2 in CCSD(T) (reference not lowest), so that method's value is less sure.", "ωB97M-V": 134.6, "PBE0-D3(BJ)": 157.5, "r²SCAN-D4": 165.2, "ωB97M(2)": 154.8, "CCSD(T)": 146.8}, {"member": "PtBr2", "note": "PtBr2 has a degenerate ground state, whose spin–orbit lowering (about 11 kJ/mol to first order) is treated only roughly, and may be missed in part or wholly. Every method shares that error. PtBr has a degenerate ground state, whose spin–orbit lowering (about 24 kJ/mol to first order) is treated only roughly, and may be missed in part or wholly. Every method shares that error. The DFT code warned of PtBr2 in CCSD(T) (reference not lowest), so that method's value is less sure. The DFT code warned of PtBr in CCSD(T) (reference not lowest), so that method's value is less sure. Its own record has more doubts.", "ωB97M-V": 264.6, "PBE0-D3(BJ)": 298.8, "r²SCAN-D4": 328.6, "ωB97M(2)": 289.4, "CCSD(T)": 283.3}, {"member": "PtBr", "note": "PtBr has a degenerate ground state, whose spin–orbit lowering (about 24 kJ/mol to first order) is treated only roughly, and may be missed in part or wholly. Every method shares that error. Pt has a degenerate ground state, whose spin–orbit lowering (about 50 kJ/mol to first order) is treated only roughly, and may be missed in part or wholly. Every method shares that error. In ωB97M-V the broken-symmetry singlet (a mixture of spins, with ⟨S²⟩ = 0.64 in ωB97M-V) of Pt is only 10 kJ/mol higher, which is too little to be sure of its spin. The DFT code warned of PtBr in CCSD(T) (reference not lowest), so that method's value is less sure. Its own record has more doubts.", "ωB97M-V": 248.9, "PBE0-D3(BJ)": 259.6, "r²SCAN-D4": 281.6, "ωB97M(2)": 260.1, "CCSD(T)": 257.9}], "agreement": {"margin": 4.0, "all methods": {"on_each_member's_sign": {"agree": 4, "disagree": 0}, "on_each_pair's_order": {"agree": 5, "disagree": 1}}, "PBE0-D3(BJ) against ωB97M-V": {"on_each_member's_sign": {"agree": 4, "disagree": 0}, "on_each_pair's_order": {"agree": 5, "disagree": 0, "too_close_to_tell": 1}, "mean_difference": 26.5, "mean_absolute_difference_as_percent_of_the_mean_size": 13.7, "mean_absolute_difference_in_changes_between_members_as_percent_of_their_mean_size": 17.3}, "r²SCAN-D4 against ωB97M-V": {"on_each_member's_sign": {"agree": 4, "disagree": 0}, "on_each_pair's_order": {"agree": 5, "disagree": 1}, "mean_difference": 47.3, "mean_absolute_difference_as_percent_of_the_mean_size": 24.6, "mean_absolute_difference_in_changes_between_members_as_percent_of_their_mean_size": 23.9}, "ωB97M(2) against ωB97M-V": {"on_each_member's_sign": {"agree": 4, "disagree": 0}, "on_each_pair's_order": {"agree": 6, "disagree": 0}, "mean_difference": 20.3, "mean_absolute_difference_as_percent_of_the_mean_size": 10.5, "mean_absolute_difference_in_changes_between_members_as_percent_of_their_mean_size": 8.5}, "CCSD(T) against ωB97M-V": {"on_each_member's_sign": {"agree": 4, "disagree": 0}, "on_each_pair's_order": {"agree": 6, "disagree": 0}, "mean_difference": 13.2, "mean_absolute_difference_as_percent_of_the_mean_size": 6.9, "mean_absolute_difference_in_changes_between_members_as_percent_of_their_mean_size": 5.5}}}, {"quantity": "the length of the bond that breaks, in Å", "methods_and_checks": ["Relaxed in PBE0-D3(BJ), in the DFT code. On 33 measured gas-phase bond lengths, PBE0-D3(BJ) is off by a mean of 0.009 Å (0.5%), and passes the marks that were set beforehand."], "members": [{"member": "PtBr4", "PBE0-D3(BJ)": 2.367}, {"member": "PtBr3", "PBE0-D3(BJ)": 2.322}, {"member": "PtBr2", "PBE0-D3(BJ)": 2.276}, {"member": "PtBr", "PBE0-D3(BJ)": 2.266}]}]}